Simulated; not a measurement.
{"formula": "CuAlHfS4", "space_group": "Imma", "property": "lattice thermal conductivity", "of": {"temperature_K": 600}, "method": {"name": "the phonons' Boltzmann equation with three-phonon, four-phonon and isotope scattering, and wave-like tunnelling between branches, on forces from r²SCAN", "program": "The DFT code, phono3py 4.13 and FourPhonon 1.3, with our own scripts for the force constants", "known_error": "In our test of r²SCAN near 300 K on 7 crystals with such strongly damped phonons, it was typically a factor of 1.4 from the measured value, and mostly too low."}, "notes": ["The crystal is taken as perfectly ordered, and any mixing of its elements on one kind of site, as in a solid solution, would usually lower the conductivity, and greatly if their masses differ widely.", "The conductivity is a mean over directions, for the perfect lattice as it is at 0 K, whether or not that survives to this temperature.", "The force constants were fitted to the forces in 100 randomly displaced supercells, with Born charges found by perturbation theory with r²SCAN.", "The strongest bonds set the cubic forces' share, which says little of a loosely held atom.", "The carriers' medians are weighted by the heat that each mode carries, and that of the free path needn't be the product of the other two. These medians follow whichever modes still carry the heat, so more scattering can raise them.", "Branches are counted from the lowest at each wavevector.", "The phonons' mesh has 490 wavevectors, and a listed mode's share of the heat is that of all its equivalent wavevectors together. The modes nearest Γ also stand for the longer waves that the mesh misses, so their shares, and those of the lowest frequencies, depend on the mesh. The four-phonon rates are sampled at random, so the lifetime and share of a mode that is scattered mostly that way can be far off.", "Tunnelling between branches is in the conductivity, and is left out of the shares of the heat and of the medians.", "An element's sites are numbered in the order in which the structure lists them.", "Wavevectors q are in the reciprocal axes of the conventional cell.", "The values leave out spin–orbit coupling.", "The remaining notes are on the crystal's structure and ground state.", "r²SCAN puts Cu's and Ag's filled d levels too high, so such a compound's gap is typically 0.6 to 1.1 eV too narrow, and can close."], "caution": "Some of these results are doubtful; see the notes after them.", "values": {"conductivity_W_per_m_K": 1.9, "conductivity_by_axis_W_per_m_K": {"a": 2.0, "b": 2.1, "c": 1.6}, "isotopically_pure_conductivity_W_per_m_K": 1.9, "conductivity_in_100_nm_grains_W_per_m_K": 1.3, "conductivity_by_axis_within_one_100_nm_grain_W_per_m_K": {"a": 1.5, "b": 1.5, "c": 1.1}, "frequency_below_which_heat_is_carried_in_100_nm_grains_cm-1": {"50%": 45, "90%": 154}, "percent_of_heat_by_the_lowest_three_branches_in_100_nm_grains": 71, "lattice_thermal_diffusivity_mm2_per_s": 0.88, "isochoric_heat_capacity_MJ_per_m3_K": 2.14, "heat_carriers": {"median_free_path_nm": 39, "median_speed_km_per_s": 2.6, "median_lifetime_ps": 12, "percent_of_heat_capacity_that_carries_half_the_heat": 0.26}, "frequency_below_which_heat_is_carried_cm-1": {"50%": 38, "90%": 128}, "percent_of_heat_by_frequency_cm-1": {"0 to 25": 25, "25 to 50": 44, "50 to 75": 15, "75 to 100": 3, "100 to 125": 2, "125 to 150": 4, "150 to 175": 1, "175 to 200": 0, "200 to 225": 1, "over 225": 4}, "percent_of_heat_by_branch": {"1": 26, "2": 37, "3": 18, "4": 1, "5": 4, "6": 1, "7 to 42": 13}, "modes_that_carry_the_most_heat": [{"branch": 3, "at": "q = (0, 1/7, 0)", "equivalent_wavevectors": 2, "frequency_cm-1": 38, "speed_km_per_s": 5.5, "lifetime_ps": 23, "percent_of_heat": 5.2}, {"branch": 2, "at": "q = (0, 1/7, 0)", "equivalent_wavevectors": 2, "frequency_cm-1": 20, "speed_km_per_s": 3.0, "lifetime_ps": 70, "percent_of_heat": 4.7}, {"branch": 2, "at": "q = (0, 0, 1/5)", "equivalent_wavevectors": 2, "frequency_cm-1": 21, "speed_km_per_s": 3.1, "lifetime_ps": 63, "percent_of_heat": 4.5}, {"branch": 2, "at": "q = (1/7, 0, 0)", "equivalent_wavevectors": 2, "frequency_cm-1": 22, "speed_km_per_s": 3.2, "lifetime_ps": 57, "percent_of_heat": 4.3}, {"branch": 1, "at": "q = (0, 0, 1/5)", "equivalent_wavevectors": 2, "frequency_cm-1": 19, "speed_km_per_s": 2.6, "lifetime_ps": 74, "percent_of_heat": 3.8}, {"branch": 1, "at": "q = (1/7, 1/7, 0)", "equivalent_wavevectors": 4, "frequency_cm-1": 29, "speed_km_per_s": 2.8, "lifetime_ps": 37, "percent_of_heat": 3.6}, {"branch": 3, "at": "q = (1/7, 0, 0)", "equivalent_wavevectors": 2, "frequency_cm-1": 36, "speed_km_per_s": 4.9, "lifetime_ps": 16, "percent_of_heat": 2.9}, {"branch": 3, "at": "q = (1/7, 0, 1/5)", "equivalent_wavevectors": 4, "frequency_cm-1": 51, "speed_km_per_s": 4.8, "lifetime_ps": 8.8, "percent_of_heat": 2.6}], "heat_capacity_weighted_anharmonic_linewidth_percent_of_frequency": 7.8, "cubic_forces_at_classical_thermal_displacements_percent_of_harmonic": 26, "four_phonon_percent_of_heat_carrying_phonons_scattering": 16, "tunnelling_percent_of_conductivity": 17}, "structure": {"cell": {"a": 7.129, "b": 7.208, "c": 10.253}, "sites": [["Cu", "4e", 0, 0.25, 0.6332], ["Al", "4c", 0.25, 0.25, 0.25], ["Hf", "4a", 0, 0, 0], ["S", "8h", 0, 0.0218, 0.2481], ["S", "8i", 0.2486, 0.25, 0.0067]], "relaxed_in": "r²SCAN", "starting_structure": "a calculated one from the Alexandria database"}, "ground_state": {"method": "r²SCAN", "program": "dft", "energy_above_hull_meV_per_atom": 40, "magnetic_order": "none"}, "notes_on_the_results": {"notes": ["The conductivity would be 17% higher without four-phonon scattering, and unchanged in the relaxation-time approximation.", "Our own correction for the longest sound waves, which phono3py's mesh samples poorly, gives 17% of the conductivity.", "The grains' walls are taken to scatter every phonon. The conductivity in grains includes 0.32 W/(m K) of tunnelling, which was calculated again with the walls' scattering added to the modes' widths. The values by axis within one grain include tunnelling.", "Tunnelling isn't calculated again for the mean values without four-phonon scattering and with one isotope of each element, but is held at 0.32 W/(m K).", "By the fitted force constants, the lowest optical mode at Γ is 57 cm⁻¹, with 77% of its kinetic energy on Hf and 13% on S (13% on S1); and the lowest mode of the waves that double the cell, at q = (1/2, 0, 1/2), is 38 cm⁻¹, moving the atoms mostly along b, with 81% of its kinetic energy on Hf and 15% on S (12% on S2). Under 40 cm⁻¹ the fit can be off by tens of cm⁻¹, and can hide a weak instability. A mode can be low because its atoms are heavy, so these shares needn't show which atom is held most loosely.", "At 600 K its phonons are strongly damped. Heat then also shifts their frequencies, which is left out, and can change the value by a third or more.", "A separate calculation of its harmonic spectrum, by frozen waves, found no imaginary mode at its own wavevectors."]}, "run_times": {"this_property": ["Drawing of randomly displaced supercells: 2 s on 4 vCPUs (AMD EPYC).", "r²SCAN single point, 104 runs: from 12 s (42 atoms, 24 k-points) to 1.8 min (70 atoms, 50 k-points) on 16 vCPUs (AMD EPYC), summing to 59 min.", "r²SCAN DFPT permittivity and Born charges with their ground state (14 atoms, 144 k-points, further k-points of its own for the field's response): 79 s on 16 vCPUs (AMD EPYC).", "phono3py and FourPhonon, phonon Boltzmann transport with three-phonon scattering and randomly sampled four-phonon processes, after a fit of force constants to given forces (14 atoms, 490 three-phonon q-points): 3.3 min on 16 vCPUs (Intel Xeon).", "Together these used 17 vCPU-hours."]}}